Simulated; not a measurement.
{"formula": "Y2HfO5", "space_group": "P2_1/c", "property": "Bader charges", "method": {"name": "r²SCAN, with Bader's analysis of the density", "program": "our DFT code", "known_error": "In our tests on over 100 crystals, our DFT code's and VASP's mean charges of an element differed by 0.01 e in the median, and by about 0.3 e at most, in perchlorates, where our DFT code's match a calculation with all the electrons."}, "notes": ["Sites are numbered by element in the order of the structure's list, and are given only where an element's atoms differ by 0.05 e or more.", "A Bader charge is not an oxidation state: in a salt it's usually smaller, and in an alloy it also counts how the atoms share the space.", "Our own script averages the atoms' charges, and gives any maximum of the density on a bond between two like atoms of a non-metal or metalloid to those atoms.", "The values leave out spin–orbit coupling.", "The remaining notes are on the crystal's structure and ground state.", "The gap in r²SCAN is typically 20 to 30% too narrow, by our tests."], "caution": "The crystal's structure or ground state is in some doubt; see the notes after the results.", "values": {"mean_charges_e": {"Y": 2.24, "Hf": 2.62, "O": -1.42}, "charges_of_unlike_sites_e": {"O1": -1.39, "O2": -1.45, "O3": -1.41, "O4": -1.39, "O5": -1.45}, "mean_basin_volumes_Å3": {"Y": 12.3, "Hf": 11.2, "O": 14.0}}, "structure": {"cell": {"a": 9.519, "b": 7.123, "c": 6.472, "beta": 105.47}, "sites": [["Y", "4e", 0.0273, 0.1262, 0.2415], ["Y", "4e", 0.355, 0.1293, 0.04], ["Hf", "4e", 0.316, 0.6108, 0.06], ["O", "4e", 0.1023, 0.6312, 0.9896], ["O", "4e", 0.1101, 0.1111, 0.9346], ["O", "4e", 0.2806, 0.1012, 0.3458], ["O", "4e", 0.3315, 0.6714, 0.3794], ["O", "4e", 0.4549, 0.1023, 0.743]], "relaxed_in": "r²SCAN", "starting_structure": "a calculated one from the Materials Project"}, "ground_state": {"method": "r²SCAN", "program": "our DFT code", "energy_above_hull_meV_per_atom": 97, "magnetic_order": "none"}, "notes_on_the_results": {"notes": ["The remaining notes are on the crystal's structure and ground state.", "Another structure of this formula, one from the Materials Project in space group Pnma, lies 65 meV per atom below the crystal."]}, "run_times": {"this_property": ["Our DFT code, r²SCAN single point with Bader charges (32 atoms, 90 k-points): 17 s on 16 vCPUs (AMD EPYC)."]}}